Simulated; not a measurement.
{"formula": "YAuAl", "space_group": "Pnma", "property": "Raman spectrum", "method": {"name": "harmonic modes at Γ, from force constants by perturbation theory in r²SCAN", "program": "The DFT code, with our own scripts for the modes and their symmetries", "known_error": "In our tests on 8 metals, half of 23 measured Raman lines were met within 2.1%, but three were 13 to 15% off."}, "notes": ["The lines' areas aren't calculated.", "The k-points can move a metal's low modes far: in our tests a denser mesh raised one by half in one metal, and made a large imaginary one real in another.", "The values leave out spin–orbit coupling."], "caution": "Some of these results are doubtful; see the notes after them.", "values": {"lines_allowed_by_symmetry": 18, "strongest_line_cm-1": null, "strongest_line_percent_of_area": null, "strongest_line_efficiency_1e-9_per_cm_per_sr": null, "total_efficiency_1e-9_per_cm_per_sr": null, "lines": [{"frequency_cm-1": 61, "symmetry": "Ag", "kinetic_energy_and_motion": "Au 79%"}, {"frequency_cm-1": 72, "symmetry": "Ag", "kinetic_energy_and_motion": "Au 95%"}, {"frequency_cm-1": 75, "symmetry": "B3g", "kinetic_energy_and_motion": "Au 94%"}, {"frequency_cm-1": 85, "symmetry": "B1g", "kinetic_energy_and_motion": "Au 95%"}, {"frequency_cm-1": 89, "symmetry": "B2g", "kinetic_energy_and_motion": "Au 98%"}, {"frequency_cm-1": 97, "symmetry": "B2g", "kinetic_energy_and_motion": "Au 97%"}, {"frequency_cm-1": 109, "symmetry": "Ag", "kinetic_energy_and_motion": "Y 70%, Au 16%"}, {"frequency_cm-1": 117, "symmetry": "Ag", "kinetic_energy_and_motion": "Y 90%"}, {"frequency_cm-1": 123, "symmetry": "B1g", "kinetic_energy_and_motion": "Y 92%"}, {"frequency_cm-1": 126, "symmetry": "B3g", "kinetic_energy_and_motion": "Y 98%"}, {"frequency_cm-1": 132, "symmetry": "B2g", "kinetic_energy_and_motion": "Y 86%"}, {"frequency_cm-1": 153, "symmetry": "B2g", "kinetic_energy_and_motion": "Y 97%"}, {"frequency_cm-1": 211, "symmetry": "B2g", "kinetic_energy_and_motion": "Al 95%"}, {"frequency_cm-1": 225, "symmetry": "Ag", "kinetic_energy_and_motion": "Al 75%, Y 23%"}, {"frequency_cm-1": 274, "symmetry": "Ag", "kinetic_energy_and_motion": "Al 95%"}, {"frequency_cm-1": 284, "symmetry": "B3g", "kinetic_energy_and_motion": "Al 92%"}, {"frequency_cm-1": 292, "symmetry": "B2g", "kinetic_energy_and_motion": "Al 91%"}, {"frequency_cm-1": 303, "symmetry": "B1g", "kinetic_energy_and_motion": "Al 89%"}], "optical_modes_by_where_symmetry_allows_them": {"Raman": "6Ag + 3B1g + 6B2g + 3B3g", "infrared": "5B1u + 2B2u + 5B3u", "neither Raman nor infrared": "3Au"}}, "structure": {"cell": {"a": 7.2, "b": 4.458, "c": 7.755}, "sites": [["Y", "4c", 0.0071, 0.25, 0.2005], ["Au", "4c", 0.2884, 0.25, 0.9078], ["Al", "4c", 0.1769, 0.25, 0.5798]], "relaxed_in": "r²SCAN", "starting_structure": "a calculated one from the Materials Project"}, "ground_state": {"method": "r²SCAN", "program": "dft", "energy_above_hull_meV_per_atom": 0, "magnetic_order": "none"}, "notes_on_the_results": {"notes": ["In r²SCAN the crystal has no gap, so any laser would be in resonance.", "A separate calculation of its harmonic spectrum, by frozen waves, found no imaginary mode at its own wavevectors.", "The remaining notes are on the crystal's structure and ground state.", "Learned potentials relaxed some other structures of this formula and put them higher, and DFT didn't calculate them, so one may still be lower."]}, "run_times": {"this_property": ["r²SCAN DFPT Γ-point phonons with their ground state (12 atoms, 360 k-points): 14 min on 16 vCPUs (AMD EPYC)."]}}